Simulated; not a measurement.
{"material": "Zn₀.₉₃₇₅Cd₀.₀₆₂₅Te/GaSb on GaSb(110)", "family": "junctions between semiconductors of different families", "design": {"substrate": "GaSb", "face": "110", "first": "Zn0.9375Cd0.0625Te", "second": "GaSb"}, "junction": "Zn₀.₉₃₇₅Cd₀.₀₆₂₅Te/GaSb on GaSb(110)", "substrate": "GaSb", "face": "110", "method": "VASP. Each layer is strained to the substrate's lattice and relaxed in r²SCAN+rVV10. Its band edges are HSE06's, plus the shift that spin–orbit coupling gives the valence edge in r²SCAN. A superlattice of the two, relaxed in r²SCAN, lines them up. An alloy's conduction edge is the centre of its lowest unfolded valley. Its valence edge comes from the centre of its cell's three top levels, split again by the standard three-band formula, with its parents' calculated splitting under this strain and the cell's own strength of spin–orbit coupling.", "check_against_measurements": {"summary": "Against 14 measured junctions between families, the barrier for holes missed by 0.38 eV on average and by up to 0.75. Ten have germanium or its tin alloy as one side, six of them from one laboratory, and all ten steps came out too large in size. Only two join a III–V to a II–VI, and both came out about 0.2 eV too small. The other two, with silicon and copper chloride, came out 0.6 eV too small, and silicon-rich layers were left out of these rules after that was seen. Ten were measured on (001), where the offset depends on the interface's make-up, and all were calculated on (110). Barriers for electrons missed by 0.34 on average, their changes were no better than predicting none, and the gaps weren't scored.", "properties": {"barrier for holes": {"bar": "missed, with values 0.38 eV off on average against a bar of 0.34, though its error in a change is 0.17 where predicting no change has 0.49", "least_change_taken_as_resolved": "0.65 eV"}}, "failed": {"barrier for electrons": "an error in a change of 0.34 eV, against a bar of 0.17 and 0.33 for predicting no change"}}, "limits": "The atoms are at rest and the interfaces abrupt. Each layer is taken as coherent and uniform, whether or not it could be grown so. This method's gaps are mostly too small, by up to about 0.3 eV in cubic III–V compounds, 0.5 in cubic II–VI ones and 0.9 in ZnO, so it can close a narrow gap that is really open. Real interfaces between families mix and dope each other, which is left out. Against the centre of the top levels in cells of 256 atoms, in r²SCAN without spin–orbit coupling, an alloy's valence edge was mostly within 0.04 eV, but up to 0.12 too low in alloys of very unlike anions, whose highest, partly localised level lay up to 0.18 above it. The small cell also mixes the valleys, so the conduction edge can lie 0.3 eV above the cell's lowest level, and is then uncertain by about 0.1.", "definition": "A barrier is the step in energy that a carrier meets in passing from the first layer into the second, as the mean of the superlattice's two interfaces. For electrons it is the second layer's conduction edge less the first's, and for holes the first layer's valence edge less the second's.", "barriers_eV": {"HSE06": {"electrons": -0.542, "holes": -0.828}, "HSE06 with spin–orbit coupling": {"electrons": -0.542, "holes": -0.777}}, "alignment_as_calculated": "of type I, with both carriers in the second layer, though its smaller barrier is near enough to zero for the method's error to change the type", "first_layer": {"material": "Zn0.9375Cd0.0625Te", "cell": "one special quasirandom structure of 32 atoms", "unstrained_a_by_Vegards_law_A": 6.114, "mean_strain_in_plane_percent": -0.08, "strain_along_growth_axis_percent": 0.05, "mean_tensile_stress_in_plane_GPa": -0.1, "mean_bond_lengths_A": {"Cd–Te": 2.777, "Zn–Te": 2.638}, "band_gap_eV": {"HSE06": 2.185, "HSE06 with spin–orbit coupling": 1.912}, "HSE06_valleys_above_conduction_edge_eV": {"Γ": [0.0], "L": [0.47, 0.47, 0.46, 0.46], "Δ": [0.78, 0.78, 0.76], "X": [0.86, 0.86, 0.83]}, "splitting_of_top_two_valence_bands_from_its_parents_under_this_strain_eV": 0.006, "small_cells_own_highest_level_above_the_valence_edge_eV": 0.0, "structure_before_relaxing": {"cell_A": [[8.639, 0.0, 0.0], [0.0, 12.218, 0.0], [0.0, 0.0, 8.651]], "symbols": ["Zn", "Te", "Zn", "Te", "Zn", "Te", "Zn", "Te", "Zn", "Te", "Zn", "Te", "Zn", "Te", "Zn", "Te", "Zn", "Te", "Zn", "Te", "Zn", "Te", "Zn", "Te", "Zn", "Te", "Zn", "Te", "Zn", "Te", "Cd", "Te"], "positions_A": [[0.0, 0.0, 1.081], [0.0, 1.527, 3.244], [2.16, 3.054, 3.244], [2.16, 4.582, 1.081], [0.0, 0.0, 5.407], [0.0, 1.527, 7.569], [2.16, 3.054, 7.569], [2.16, 4.582, 5.407], [0.0, 6.109, 1.081], [0.0, 7.636, 3.244], [2.16, 9.164, 3.244], [2.16, 10.691, 1.081], [0.0, 6.109, 5.407], [0.0, 7.636, 7.569], [2.16, 9.164, 7.569], [2.16, 10.691, 5.407], [4.32, 0.0, 1.081], [4.32, 1.527, 3.244], [6.48, 3.054, 3.244], [6.48, 4.582, 1.081], [4.32, 0.0, 5.407], [4.32, 1.527, 7.569], [6.48, 3.054, 7.569], [6.48, 4.582, 5.407], [4.32, 6.109, 1.081], [4.32, 7.636, 3.244], [6.48, 9.164, 3.244], [6.48, 10.691, 1.081], [4.32, 6.109, 5.407], [4.32, 7.636, 7.569], [6.48, 9.164, 7.569], [6.48, 10.691, 5.407]]}, "structure_after_relaxing": {"cell_A": [[8.639, 0.0, 0.0], [0.0, 12.218, 0.0], [0.0, 0.0, 8.651]], "symbols": ["Zn", "Te", "Zn", "Te", "Zn", "Te", "Zn", "Te", "Zn", "Te", "Zn", "Te", "Zn", "Te", "Zn", "Te", "Zn", "Te", "Zn", "Te", "Zn", "Te", "Zn", "Te", "Zn", "Te", "Zn", "Te", "Zn", "Te", "Cd", "Te"], "positions_A": [[0.024, 0.028, 1.086], [0.011, 1.551, 3.238], [2.16, 3.052, 3.247], [2.16, 4.553, 1.096], [0.025, 0.029, 5.388], [0.001, 1.531, 7.564], [2.16, 3.052, 7.573], [2.16, 4.552, 5.396], [0.017, 6.082, 1.108], [-0.0, 7.637, 3.247], [2.16, 9.165, 3.248], [2.16, 10.689, 1.081], [0.018, 6.081, 5.386], [0.095, 7.544, 7.572], [2.16, 9.165, 7.573], [2.16, 10.69, 5.409], [4.296, 0.028, 1.086], [4.308, 1.551, 3.238], [6.48, 3.058, 3.248], [6.48, 4.581, 1.086], [4.295, 0.029, 5.388], [4.319, 1.531, 7.564], [6.48, 3.058, 7.573], [6.48, 4.582, 5.407], [4.303, 6.082, 1.108], [4.32, 7.637, 3.247], [6.48, 9.163, 3.246], [6.48, 10.78, 1.174], [4.302, 6.081, 5.386], [4.224, 7.544, 7.572], [6.48, 9.164, 7.567], [6.48, 10.784, 5.31]]}}, "second_layer": {"material": "GaSb", "cell": "four atoms", "unstrained_a_by_Vegards_law_A": 6.109, "mean_strain_in_plane_percent": 0.0, "strain_along_growth_axis_percent": 0.0, "mean_tensile_stress_in_plane_GPa": -0.1, "mean_bond_lengths_A": {"Ga–Sb": 2.645}, "band_gap_eV": {"HSE06": 0.815, "HSE06 with spin–orbit coupling": 0.593}, "HSE06_valleys_above_conduction_edge_eV": {"Γ": [-0.0], "L": [0.19, 0.19, 0.19, 0.19], "Δ": [0.55, 0.55, 0.55], "X": [0.6, 0.6, 0.6]}, "r2SCAN_splitting_of_top_two_valence_bands_eV": 0.0, "structure_before_relaxing": {"cell_A": [[4.32, 0.0, 0.0], [0.0, 6.109, 0.0], [0.0, 0.0, 4.32]], "symbols": ["Ga", "Sb", "Ga", "Sb"], "positions_A": [[0.0, 0.0, 1.08], [0.0, 1.527, 3.24], [2.16, 3.054, 3.24], [2.16, 4.582, 1.08]]}, "structure_after_relaxing": {"cell_A": [[4.32, 0.0, 0.0], [0.0, 6.109, 0.0], [0.0, 0.0, 4.32]], "symbols": ["Ga", "Sb", "Ga", "Sb"], "positions_A": [[0.0, 0.0, 1.08], [0.0, 1.527, 3.24], [2.16, 3.054, 3.24], [2.16, 4.582, 1.08]]}}, "superlattice_before_relaxing": {"cell_A": [[8.639, 0.0, 0.0], [0.0, 12.218, 0.0], [0.0, 0.0, 34.58]], "symbols": ["Zn", "Te", "Zn", "Te", "Zn", "Te", "Zn", "Te", "Zn", "Te", "Zn", "Te", "Zn", "Te", "Zn", "Te", "Zn", "Te", "Zn", "Te", "Zn", "Te", "Zn", "Te", "Zn", "Te", "Zn", "Te", "Zn", "Te", "Cd", "Te", "Zn", "Te", "Zn", "Te", "Zn", "Te", "Zn", "Te", "Zn", "Te", "Zn", "Te", "Zn", "Te", "Zn", "Te", "Zn", "Te", "Zn", "Te", "Zn", "Te", "Zn", "Te", "Zn", "Te", "Zn", "Te", "Zn", "Te", "Cd", "Te", "Ga", "Sb", "Ga", "Sb", "Ga", "Sb", "Ga", "Sb", "Ga", "Sb", "Ga", "Sb", "Ga", "Sb", "Ga", "Sb", "Ga", "Sb", "Ga", "Sb", "Ga", "Sb", "Ga", "Sb", "Ga", "Sb", "Ga", "Sb", "Ga", "Sb", "Ga", "Sb", "Ga", "Sb", "Ga", "Sb", "Ga", "Sb", "Ga", "Sb", "Ga", "Sb", "Ga", "Sb", "Ga", "Sb", "Ga", "Sb", "Ga", "Sb", "Ga", "Sb", "Ga", "Sb", "Ga", "Sb", "Ga", "Sb", "Ga", "Sb", "Ga", "Sb", "Ga", "Sb"], "positions_A": [[0.024, 0.028, 1.086], [0.011, 1.551, 3.238], [2.16, 3.052, 3.247], [2.16, 4.553, 1.096], [0.025, 0.029, 5.388], [0.001, 1.531, 7.564], [2.16, 3.052, 7.573], [2.16, 4.552, 5.396], [0.017, 6.082, 1.108], [8.639, 7.637, 3.247], [2.16, 9.165, 3.248], [2.16, 10.689, 1.081], [0.018, 6.081, 5.386], [0.095, 7.544, 7.572], [2.16, 9.165, 7.573], [2.16, 10.69, 5.409], [4.296, 0.028, 1.086], [4.308, 1.551, 3.238], [6.48, 3.058, 3.248], [6.48, 4.581, 1.086], [4.295, 0.029, 5.388], [4.319, 1.531, 7.564], [6.48, 3.058, 7.573], [6.48, 4.582, 5.407], [4.303, 6.082, 1.108], [4.32, 7.637, 3.247], [6.48, 9.163, 3.246], [6.48, 10.78, 1.174], [4.302, 6.081, 5.386], [4.224, 7.544, 7.572], [6.48, 9.164, 7.567], [6.48, 10.784, 5.31], [0.024, 0.028, 9.737], [0.011, 1.551, 11.888], [2.16, 3.052, 11.897], [2.16, 4.553, 9.747], [0.025, 0.029, 14.039], [0.001, 1.531, 16.215], [2.16, 3.052, 16.224], [2.16, 4.552, 14.047], [0.017, 6.082, 9.758], [8.639, 7.637, 11.897], [2.16, 9.165, 11.898], [2.16, 10.689, 9.731], [0.018, 6.081, 14.037], [0.095, 7.544, 16.222], [2.16, 9.165, 16.224], [2.16, 10.69, 14.06], [4.296, 0.028, 9.737], [4.308, 1.551, 11.888], [6.48, 3.058, 11.898], [6.48, 4.581, 9.736], [4.295, 0.029, 14.039], [4.319, 1.531, 16.215], [6.48, 3.058, 16.223], [6.48, 4.582, 14.058], [4.303, 6.082, 9.758], [4.32, 7.637, 11.897], [6.48, 9.163, 11.896], [6.48, 10.78, 9.825], [4.302, 6.081, 14.037], [4.224, 7.544, 16.222], [6.48, 9.164, 16.218], [6.48, 10.784, 13.961], [0.0, -0.0, 18.381], [0.0, 1.527, 20.541], [2.16, 3.054, 20.541], [2.16, 4.582, 18.381], [0.0, -0.0, 22.701], [0.0, 1.527, 24.861], [2.16, 3.054, 24.861], [2.16, 4.582, 22.701], [0.0, -0.0, 27.021], [0.0, 1.527, 29.18], [2.16, 3.054, 29.18], [2.16, 4.582, 27.021], [0.0, -0.0, 31.34], [0.0, 1.527, 33.5], [2.16, 3.054, 33.5], [2.16, 4.582, 31.34], [0.0, 6.109, 18.381], [0.0, 7.636, 20.541], [2.16, 9.164, 20.541], [2.16, 10.691, 18.381], [0.0, 6.109, 22.701], [0.0, 7.636, 24.861], [2.16, 9.164, 24.861], [2.16, 10.691, 22.701], [0.0, 6.109, 27.021], [0.0, 7.636, 29.18], [2.16, 9.164, 29.18], [2.16, 10.691, 27.021], [0.0, 6.109, 31.34], [0.0, 7.636, 33.5], [2.16, 9.164, 33.5], [2.16, 10.691, 31.34], [4.32, -0.0, 18.381], [4.32, 1.527, 20.541], [6.48, 3.054, 20.541], [6.48, 4.582, 18.381], [4.32, -0.0, 22.701], [4.32, 1.527, 24.861], [6.48, 3.054, 24.861], [6.48, 4.582, 22.701], [4.32, -0.0, 27.021], [4.32, 1.527, 29.18], [6.48, 3.054, 29.18], [6.48, 4.582, 27.021], [4.32, -0.0, 31.34], [4.32, 1.527, 33.5], [6.48, 3.054, 33.5], [6.48, 4.582, 31.34], [4.32, 6.109, 18.381], [4.32, 7.636, 20.541], [6.48, 9.164, 20.541], [6.48, 10.691, 18.381], [4.32, 6.109, 22.701], [4.32, 7.636, 24.861], [6.48, 9.164, 24.861], [6.48, 10.691, 22.701], [4.32, 6.109, 27.021], [4.32, 7.636, 29.18], [6.48, 9.164, 29.18], [6.48, 10.691, 27.021], [4.32, 6.109, 31.34], [4.32, 7.636, 33.5], [6.48, 9.164, 33.5], [6.48, 10.691, 31.34]]}, "superlattice_after_relaxing": {"cell_A": [[8.639, 0.0, 0.0], [0.0, 12.218, 0.0], [0.0, 0.0, 34.58]], "symbols": ["Zn", "Te", "Zn", "Te", "Zn", "Te", "Zn", "Te", "Zn", "Te", "Zn", "Te", "Zn", "Te", "Zn", "Te", "Zn", "Te", "Zn", "Te", "Zn", "Te", "Zn", "Te", "Zn", "Te", "Zn", "Te", "Zn", "Te", "Cd", "Te", "Zn", "Te", "Zn", "Te", "Zn", "Te", "Zn", "Te", "Zn", "Te", "Zn", "Te", "Zn", "Te", "Zn", "Te", "Zn", "Te", "Zn", "Te", "Zn", "Te", "Zn", "Te", "Zn", "Te", "Zn", "Te", "Zn", "Te", "Cd", "Te", "Ga", "Sb", "Ga", "Sb", "Ga", "Sb", "Ga", "Sb", "Ga", "Sb", "Ga", "Sb", "Ga", "Sb", "Ga", "Sb", "Ga", "Sb", "Ga", "Sb", "Ga", "Sb", "Ga", "Sb", "Ga", "Sb", "Ga", "Sb", "Ga", "Sb", "Ga", "Sb", "Ga", "Sb", "Ga", "Sb", "Ga", "Sb", "Ga", "Sb", "Ga", "Sb", "Ga", "Sb", "Ga", "Sb", "Ga", "Sb", "Ga", "Sb", "Ga", "Sb", "Ga", "Sb", "Ga", "Sb", "Ga", "Sb", "Ga", "Sb", "Ga", "Sb", "Ga", "Sb"], "positions_A": [[0.002, -0.016, 1.039], [0.006, 1.464, 3.23], [2.16, 2.969, 3.196], [2.16, 4.559, 1.084], [0.027, -0.042, 5.388], [-0.001, 1.453, 7.565], [2.16, 2.973, 7.557], [2.16, 4.458, 5.367], [-0.002, 6.107, 1.05], [8.64, 7.557, 3.266], [2.16, 9.077, 3.253], [2.16, 10.645, 1.108], [0.022, 5.994, 5.391], [0.096, 7.465, 7.568], [2.16, 9.087, 7.564], [2.16, 10.617, 5.405], [4.318, -0.017, 1.039], [4.313, 1.464, 3.23], [6.48, 2.972, 3.248], [6.48, 4.547, 1.108], [4.293, -0.042, 5.388], [4.32, 1.453, 7.565], [6.48, 2.982, 7.567], [6.48, 4.5, 5.401], [4.322, 6.107, 1.05], [4.319, 7.557, 3.266], [6.48, 9.073, 3.199], [6.48, 10.648, 1.074], [4.298, 5.994, 5.391], [4.224, 7.465, 7.568], [6.48, 9.092, 7.518], [6.48, 10.714, 5.255], [0.023, -0.053, 9.734], [0.01, 1.472, 11.887], [2.16, 2.973, 11.879], [2.16, 4.476, 9.73], [0.021, -0.061, 14.033], [-0.001, 1.485, 16.196], [2.16, 3.041, 16.269], [2.16, 4.468, 14.032], [0.019, 6.007, 9.758], [8.641, 7.561, 11.894], [2.16, 9.09, 11.881], [2.16, 10.612, 9.72], [0.019, 5.992, 14.026], [0.093, 7.506, 16.19], [2.16, 9.158, 16.253], [2.16, 10.612, 14.036], [4.297, -0.053, 9.734], [4.31, 1.473, 11.887], [6.48, 2.981, 11.877], [6.48, 4.508, 9.724], [4.298, -0.061, 14.033], [4.321, 1.485, 16.196], [6.48, 3.046, 16.244], [6.48, 4.502, 14.03], [4.301, 6.007, 9.758], [4.318, 7.561, 11.894], [6.48, 9.086, 11.867], [6.48, 10.697, 9.793], [4.301, 5.992, 14.026], [4.226, 7.506, 16.19], [6.48, 9.164, 16.276], [6.48, 10.694, 13.941], [0.024, 0.036, 18.467], [0.008, 1.628, 20.566], [2.16, 3.152, 20.587], [2.16, 4.567, 18.376], [-0.001, 0.073, 22.707], [0.001, 1.608, 24.863], [2.16, 3.137, 24.879], [2.16, 4.68, 22.732], [0.001, 0.084, 27.025], [0.0, 1.607, 29.184], [2.16, 3.133, 29.195], [2.16, 4.661, 27.038], [0.0, 0.092, 31.349], [0.001, 1.55, 33.542], [2.16, 3.056, 33.433], [2.16, 4.67, 31.347], [0.012, 6.081, 18.457], [0.0, 7.722, 20.532], [2.16, 9.255, 20.534], [2.16, 10.717, 18.34], [-0.004, 6.199, 22.702], [-0.002, 7.719, 24.868], [2.16, 9.243, 24.873], [2.16, 10.764, 22.708], [0.0, 6.187, 27.025], [-0.0, 7.714, 29.184], [2.16, 9.242, 29.194], [2.16, 10.772, 27.033], [0.0, 6.199, 31.35], [-0.001, 7.659, 33.542], [2.16, 9.162, 33.439], [2.16, 10.779, 31.351], [4.296, 0.036, 18.467], [4.312, 1.628, 20.566], [6.48, 3.148, 20.542], [6.48, 4.594, 18.339], [4.321, 0.073, 22.707], [4.319, 1.608, 24.863], [6.48, 3.136, 24.867], [6.48, 4.666, 22.708], [4.318, 0.084, 27.025], [4.319, 1.607, 29.184], [6.48, 3.134, 29.195], [6.48, 4.66, 27.031], [4.32, 0.092, 31.349], [4.319, 1.55, 33.542], [6.48, 3.057, 33.444], [6.48, 4.669, 31.352], [4.308, 6.081, 18.457], [4.32, 7.722, 20.532], [6.48, 9.254, 20.58], [6.48, 10.802, 18.461], [4.323, 6.199, 22.702], [4.322, 7.719, 24.868], [6.48, 9.245, 24.899], [6.48, 10.763, 22.743], [4.32, 6.187, 27.024], [4.32, 7.714, 29.184], [6.48, 9.242, 29.196], [6.48, 10.777, 27.045], [4.319, 6.199, 31.35], [4.321, 7.659, 33.542], [6.48, 9.163, 33.424], [6.48, 10.781, 31.344]]}, "run_times": ["r²SCAN+rVV10 relaxation of a strained layer in VASP, 2 runs (4 to 32 atoms): 118 to 1,960 s each on 16 vCPUs (AMD EPYC).", "r²SCAN and HSE06 levels of a strained layer in VASP, 2 runs (4 to 32 atoms): 167 to 1,654 s each on 16 vCPUs (AMD EPYC, Intel Xeon).", "r²SCAN levels of a strained layer, without and with spin–orbit coupling, in VASP, 2 runs (4 to 32 atoms): 142 to 842 s each on 16 vCPUs (AMD EPYC, Intel Xeon).", "r²SCAN relaxation of the superlattice in VASP (128 atoms): 3,778 s on 60 vCPUs (AMD EPYC)."]}